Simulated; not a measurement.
{"formula": "Cu2TiS3", "space_group": "Cc", "property": "effective masses", "method": {"name": "r²SCAN without spin–orbit coupling or phonons, as the bare bands' conductivity masses, averaged over each edge's carriers at 300 K", "program": "The DFT code and BoltzTraP2 26.3.1"}, "notes": ["A carrier's mass is the harmonic mean over directions.", "The distance to the next band is the least at one k-point, among the states within 0.1 eV of the edge.", "Coordinates of k are in the reciprocal axes of the conventional cell.", "The remaining notes are on the crystal's structure and ground state.", "r²SCAN puts Cu's and Ag's filled d levels too high, so such a compound's gap is typically 0.6 to 1.1 eV too narrow, and can close."], "caution": "Some of these results are doubtful; see the notes after them.", "structure": {"cell": {"a": 6.416, "b": 11.195, "c": 6.571, "beta": 109.07}, "sites": [["Cu", "4a", 0, 0.0863, 0], ["Cu", "4a", 0.0186, 0.248, 0.5033], ["Ti", "4a", 0.0217, 0.4166, 0.0121], ["S", "4a", 0.3848, 0.087, 0.1329], ["S", "4a", 0.3931, 0.4169, 0.1328], ["S", "4a", 0.3946, 0.2457, 0.6365]], "relaxed_in": "r²SCAN", "starting_structure": "a calculated one from the Open Quantum Materials Database"}, "values": {"electron_mass_mₑ": 1.6, "electron_masses_by_direction_mₑ": {"normal to the ab plane": 1.1, "along a": 1.9, "along b": 2.3}, "electron_density_of_states_mass_mₑ": 2.4, "effective_density_of_conduction_states_at_300_K_per_cm3": 9.5e+19, "conduction_bottom_at": "near k = (0.02, 0, 0.14)", "distance_to_the_next_conduction_band_eV": 0.31, "hole_mass_mₑ": 1.3, "hole_masses_by_direction_mₑ": {"at 4° from the normal to the bc plane": 0.85, "along b": 1.4, "at 4° from c": 2.3}, "hole_density_of_states_mass_mₑ": 2.1, "effective_density_of_valence_states_at_300_K_per_cm3": 7.4e+19, "valence_top_at": "near k = (0.32, 1, −0.23)", "distance_to_the_next_valence_band_eV": 0.18}, "ground_state": {"method": "r²SCAN", "program": "dft", "energy_above_hull_meV_per_atom": 41, "magnetic_order": "none"}, "notes_on_the_results": {"notes": ["The gap of these bands, 0.67 eV, is well under HSE06's with spin–orbit coupling, 1.35, so their edges may be other states than the real ones, or have other shapes.", "The remaining notes are on the crystal's structure and ground state.", "Another structure of this formula, one built by analogy with a form of Cu₂TiTe₃, in space group C2/m, lies 21 meV per atom below the crystal."], "on_the_method": {"known_error": "These bands' gap is far from HSE06's, which our tests don't cover, and a light band's mass can then be off by a factor of two or more."}}, "run_times": {"this_property": ["r²SCAN single point with band energies, 5 runs (12 atoms, 108 k-points): from 12 s (bands at 88 k-points) to 32 s (bands at 320 k-points) on 16 vCPUs (AMD EPYC), summing to 2.0 min.", "r²SCAN single point with band energies (12 atoms, 108 k-points, bands at 2 k-points): 22 s on 4 vCPUs (AMD EPYC).", "BoltzTraP2, band interpolation and Boltzmann transport (12 atoms, 6 bands, 603 irreducible k-points): 9 s on 4 vCPUs (AMD EPYC).", "Together these used 34 vCPU-minutes."]}}